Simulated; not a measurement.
{"formula": "HgZrF5", "space_group": "P2_1/c", "property": "electric field gradients and quadrupole couplings", "method": {"name": "r²SCAN", "program": "dft", "known_error": "These runs use's own PAW data, which differ from the ground state's."}, "notes": ["The gradients are for atoms at rest. Vzz is the tensor's principal value of largest size. A coupling is the size of eQVzz/h, for the isotope's tabulated quadrupole moment Q (Stone, IAEA, INDC(NDS)-0833, 2021). A site's number counts its element's sites in the structure's order.", "Spin–orbit coupling is left out, which can move the gradients at and beside Hg. In our tests it moved some heavy elements' by next to nothing, and Bi's in Bi₂Se₃ by over half.", "We haven't compared a gradient at Hg with measurement, so the known error doesn't cover it.", "The remaining notes are on the crystal's structure and ground state.", "The gap of a halide in r²SCAN is typically 25 to 35% too narrow, by our tests."], "values": {"sites": {"Hg": {"Vzz_1e21_V_per_m2": -40.0, "asymmetry": 0.26, "Vzz_axis": "towards a neighbouring F", "isotope": "201Hg", "quadrupole_coupling_size_MHz": 375, "highest_NQR_line_MHz": 189}, "Zr": {"Vzz_1e21_V_per_m2": -5.82, "asymmetry": 0.55, "isotope": "91Zr", "quadrupole_coupling_size_MHz": 24.8, "highest_NQR_line_MHz": 7.06}, "F1": {"Vzz_1e21_V_per_m2": -6.14, "asymmetry": 0.7}, "F2": {"Vzz_1e21_V_per_m2": 9.68, "asymmetry": 0.68}, "F3": {"Vzz_1e21_V_per_m2": 6.13, "asymmetry": 0.7}, "F4": {"Vzz_1e21_V_per_m2": 9.45, "asymmetry": 0.53}, "F5": {"Vzz_1e21_V_per_m2": 9.64, "asymmetry": 0.43}}}, "structure": {"cell": {"a": 6.789, "b": 7.822, "c": 7.921, "beta": 102.74}, "sites": [["Hg", "4e", 0.0646, 0.0976, 0.3977], ["Zr", "4e", 0.4864, 0.657, 0.6623], ["F", "4e", 0.2026, 0.6678, 0.6938], ["F", "4e", 0.2149, 0.2427, 0.7428], ["F", "4e", 0.3195, 0.4998, 0.4665], ["F", "4e", 0.453, 0.5694, 0.2018], ["F", "4e", 0.4838, 0.2095, 0.5577]], "relaxed_in": "r²SCAN", "starting_structure": "a guess, made by putting other elements into another crystal's structure, and relaxing or resizing it with learned potentials"}, "ground_state": {"method": "r²SCAN", "program": "dft", "energy_above_hull_meV_per_atom": 2, "magnetic_order": "none"}, "run_times": {"this_property": ["r²SCAN single point with electric field gradients (28 atoms, 90 k-points): 42 s on 4 vCPUs (Intel Xeon)."]}}